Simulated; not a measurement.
{"formula": "KZnPuO5", "space_group": "C2/c", "property": "magnetic ground state among collinear orders", "method": {"name": "r²SCAN", "program": "dft", "known_error": "On compounds of Ce, Yb and the actinides in our tests, it told rightly whether a magnet has a net moment or is an antiferromagnet in 29 of 41, and gave moments to 30 of 43 that have no magnetic order."}, "notes": ["The moments are spins alone, and a site's is that within a sphere whose radius is about 0.4 of its atom's shortest bond.", "A label such as O2 counts that element's sites, in the structure's order.", "The values with spin–orbit coupling rest on a further run, with no atom moved and the spins started along c. All the others leave it out. A small change in an actinide's spin doesn't show that the coupling matters little.", "A partly filled 5f shell has several states in r²SCAN, and a calculation can end in one that is up to 0.1 eV per atom above the lowest, with another gap and another ranking of the magnetic orders.", "The moments on plutonium are the spins alone, without the orbital moment, which opposes the spin and is usually as large or larger. The real moments on plutonium, and their order, may be quite different, or they may vanish.", "r²SCAN puts the filled 5f levels of plutonium too high and the empty ones too low, so the real gap may be much wider than r²SCAN's, as it was by 1.5 to 2 eV in our tests of three dioxides.", "With spin–orbit coupling a gap in r²SCAN is usually too narrow, so it needn't be nearer the real one than the gap without."], "caution": "Some of these results are doubtful; see the notes after them.", "values": {"magnetic_order": "antiferromagnetic", "kind_of_order_is_decided_in_this_method": true, "net_moment_μB_per_formula_unit": 0.0, "site_moments_μB": {"Pu": [1.14, -1.14], "O2": [0.06, -0.06], "O3": [0.05, -0.05]}, "with_spin_orbit": {"sizes_of_spin_moments_μB": {"Pu": 1.04}}, "without_it_on_the_same_k_points": {"sizes_of_spin_moments_μB": {"Pu": 1.14}}, "list_of_orders": [{"order": "spins opposed in all of the Pu–Pu pairs at 4.00 Å and all at 6.01 Å", "energy_meV_per_magnetic_atom": -10.5}, {"order": "the ground state's order (spins opposed in all of the Pu–Pu pairs at 4.00 Å and none at 6.01 Å)", "energy_meV_per_magnetic_atom": -10.3}, {"order": "spins opposed in all of the Pu–Pu pairs at 4.00 Å and half at 6.01 Å", "energy_meV_per_magnetic_atom": -9.3}, {"order": "spins opposed in half of the Pu–Pu pairs at 4.00 Å and all at 6.01 Å", "energy_meV_per_magnetic_atom": -5.5}, {"order": "parallel spins", "energy_meV_per_magnetic_atom": 0}]}, "structure": {"cell": {"a": 7.311, "b": 9.535, "c": 8.001, "beta": 116.66}, "sites": [["K", "4e", 0, 0.3316, 0.25], ["Zn", "4e", 0, 0.6948, 0.25], ["Pu", "4a", 0, 0, 0], ["O", "4e", 0, 0.0609, 0.25], ["O", "8f", 0.0879, 0.19, 0.5986], ["O", "8f", 0.2172, 0.4365, 0.9025]], "relaxed_in": "r²SCAN", "starting_structure": "a calculated one from the Alexandria database"}, "ground_state": {"method": "r²SCAN", "program": "dft", "energy_above_hull_meV_per_atom": 97}, "notes_on_the_results": {"notes": ["By their coarse meshes of k-points, the list's energies can be several meV off.", "Spins are opposed in all of the Pu–Pu pairs at 4.00 Å. The spins form alternating (001) layers, 3.6 Å apart. The pairs that O bridges at over 140° are Pu–O–Pu at 4.00 Å (148°), all opposed.", "This is the lowest state found from nine collinear starts. The list's distances and energies, per Pu, are from rougher runs with fewer k-points, on the structure relaxed from parallel spins. With the full k-points, and relaxed only where that promised a gain, this state lies 10.3 meV per Pu below parallel spins. Relaxing this order promised next to no gain, so its structure is the one to which the parallel start relaxed. The order that is lowest in the list has no final run to set against this one, so the pattern of the opposed spins is in doubt. The list leaves out further states, from −4.9 up."]}}